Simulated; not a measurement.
{"formula": "NaTiI4", "space_group": "P2/m", "property": "magnetic ground state among collinear orders", "method": {"name": "r²SCAN+U+rVV10 (U = 1.4 eV on Ti)", "program": "dft", "known_error": "On oxides and halides with a U in our tests, it told rightly whether a magnet has a net moment or is an antiferromagnet in 158 of 184, missed measured ordered moments by 0.3 μB on average, and gave an order to 10 of 11 that really have none. Its competing phases and elements may have used any of our builds. Put on one zero, their energies agreed within 0.13 meV per atom in nine of ten, but about one magnetic run in fifty ended in another state."}, "notes": ["The moments are spins alone, and a site's is that within a sphere whose radius is about 0.4 of its atom's shortest bond.", "A label such as I2 counts that element's sites, in the structure's order.", "The values with spin–orbit coupling rest on a further run, with no atom moved and the spins started along c. All the others leave it out.", "In our tests on five chlorides and bromides, the gap in r²SCAN with a U was up to 1.5 eV too narrow.", "With spin–orbit coupling a gap in r²SCAN+U+rVV10 is usually too narrow, so it needn't be nearer the real one than the gap without.", "A U can give moments to a compound with one d electron that really has none, as it does the metal SrVO₃, and VO₂, whose ions really pair."], "caution": "Some of these results are doubtful; see the notes after them.", "structure": {"cell": {"a": 7.56, "b": 4.207, "c": 6.747, "beta": 91.91}, "sites": [["Na", "1a", 0, 0, 0], ["Ti", "1e", 0.5, 0.5, 0], ["I", "2m", 0.3568, 0, 0.2391], ["I", "2n", 0.1999, 0.5, 0.7478]], "relaxed_in": "r²SCAN+U+rVV10 (U = 1.4 eV on Ti)", "starting_structure": "a calculated one from the Alexandria database"}, "values": {"magnetic_order": "ferromagnetic", "kind_of_order_is_decided_in_this_method": false, "net_moment_μB_per_formula_unit": 1.0, "magnetisation_T": 0.054, "site_moments_μB": {"Ti": 0.98, "I2": -0.03}, "with_spin_orbit": {"sizes_of_spin_moments_μB": {"Ti": 0.98}, "net_spin_moment_μB_per_formula_unit": 1.01}, "without_it_on_the_same_k_points": {"sizes_of_spin_moments_μB": {"Ti": 0.98}, "net_spin_moment_μB_per_formula_unit": 1.0}, "list_of_orders": [{"order": "spins opposed in none of the Ti–Ti pairs at 4.21 Å, none at 6.75 Å and all at 7.56 Å", "energy_meV_per_magnetic_atom": -0.1}, {"order": "spins opposed in none of the Ti–Ti pairs at 4.21 Å, none at 6.75 Å and half at 7.56 Å", "energy_meV_per_magnetic_atom": -0.1}, {"order": "parallel spins", "energy_meV_per_magnetic_atom": 0}, {"order": "spins opposed in none of the Ti–Ti pairs at 4.21 Å, half at 6.75 Å and all at 7.56 Å", "energy_meV_per_magnetic_atom": 0.0}, {"order": "spins opposed in all of the Ti–Ti pairs at 4.21 Å, none at 6.75 Å and all at 7.56 Å", "energy_meV_per_magnetic_atom": 12.6}]}, "ground_state": {"method": "r²SCAN+U+rVV10", "program": "dft", "energy_above_hull_meV_per_atom": 20}, "notes_on_the_results": {"notes": ["By their coarse meshes of k-points, the list's energies can be several meV off.", "The crystal's relaxation moved far from the starting structure.", "The magnetic order is undecided, since the lowest states are too close to rank with confidence. One of them has opposed spins and no net moment, and the values are for another.", "No state is clearly lower than this one, of those found from 17 collinear starts. The list's distances and energies, per Ti, are from rougher runs with fewer k-points, on the structure relaxed from parallel spins. With the full k-points, and relaxed only where that promised a gain, the best other state lies 0.1 meV per Ti lower. That is so slight that parallel spins are shown by convention. In the rougher runs, an opposed order at +0.1 meV per Ti has a gap in r²SCAN+U+rVV10 that is 0.07 eV wider than parallel spins'. The list leaves out further states, from 0.0 up.", "The electrons with a U may settle in several states, and this is the lowest that a search found in this cell."]}}